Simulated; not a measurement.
{"formula": "Ba3CuTa2O9", "space_group": "C2/m", "property": "magnetic ordering temperature, exchange couplings and magnons", "method": {"name": "r²SCAN+U (U = 3 eV on Cu) fit to collinear orders' energies, with a classical Monte Carlo", "program": "The DFT code and UppASD 6.0.2", "known_error": "Our tests had too few crystals with such spins to give its error."}, "notes": ["These values belong to the calculated collinear order, which may well not be the real one, and another order would have others.", "The couplings are from the energies of collinear orders, with the relaxed crystal held. 13 runs were made, in cells of up to 60 atoms. The k-meshes have 12 to 24 points.", "Without a U, this fit gave KCuF₃ five times its measured temperature, so with spins on Cu its temperatures may be far too high.", "The model leaves out anisotropy, which can hold a collinear order against a small gain.", "The Curie–Weiss temperature is much rougher than an ordering temperature, and can have the wrong sign where couplings compete.", "A coupling's neighbours are the number of such pairs that an atom of its first site has, on average.", "With the same couplings, quantum spins S would have mean-field and Curie–Weiss temperatures (S + 1)/S times as large as these classical ones.", "With a U the couplings and magnons may still be too strong. Classical spins order too low, which can hide that in the temperature.", "The values leave out spin–orbit coupling.", "The remaining notes are on the crystal's structure and ground state.", "In our tests on ten oxides and oxychlorides of divalent Cu, the gap in r²SCAN with a U missed measured ones by 0.4 eV on average, and was from 1.0 too narrow to 0.4 too wide.", "r²SCAN+U can choose the wrong magnetic order, or give one to a crystal that really has none.", "With a U, an order of the d orbitals can distort a crystal far more than it really does."], "caution": "Some of these results are doubtful; see the notes after them.", "structure": {"cell": {"a": 10.224, "b": 5.67, "c": 7.13, "beta": 93.6}, "sites": [["Ba", "2a", 0, 0, 0], ["Ba", "4i", 0.3307, 0, 0.6613], ["Cu", "2c", 0, 0, 0.5], ["Ta", "4i", 0.3385, 0, 0.1754], ["O", "2b", 0, 0.5, 0], ["O", "4e", 0.25, 0.25, 0], ["O", "4i", 0.1886, 0, 0.3189], ["O", "8j", 0.0766, 0.2514, 0.6749]], "relaxed_in": "r²SCAN+U (U = 3 eV on Cu)", "starting_structure": "a calculated one from the Open Quantum Materials Database"}, "values": {"neel_temperature_K": null, "mean_field_temperature_K": null, "curie_weiss_temperature_K": -5.8, "model_keeps_the_order": false, "magnon_bandwidth_meV": null, "mean_spins_with_what_they_induce_μB": {"Cu": 1.0}, "chief_couplings": [{"pair": "Cu–Cu", "distance_Å": 5.67, "neighbours": 2, "spins": "parallel", "J_meV": -0.17}, {"pair": "Cu–Cu", "distance_Å": 5.85, "neighbours": 4, "spins": "opposed", "J_meV": 0.01}, {"pair": "Cu–Cu", "distance_Å": 8.97, "neighbours": 4, "spins": "opposed", "J_meV": -0.3}]}, "ground_state": {"method": "r²SCAN+U", "program": "dft", "energy_above_hull_meV_per_atom": 0, "magnetic_order": "antiferromagnetic"}, "notes_on_the_results": {"notes": ["They are fitted to E = −Σ J e·e over pairs of unit vectors, so a positive J favours parallel spins. There are 5 couplings, out to 9.1 Å, which take in those of longer bonds. Of the couplings, 2 are too small to tell from none, and taken as none. The fit misses the energies by 0.01 meV per spin, where those energies span 1.2 meV per spin.", "All of one atom's couplings add up to: Cu +0.82 meV. In such a sum each counts as positive where it favours this order. In the model, parallel spins lie 1.2 meV per spin above this order, with the structure held.", "Cooled in UppASD, the model ends in a spiral or canted state, 0.03 meV per spin below this order. That gain is 7.2% of the cooled state's energy. In that state the Cu–Cu pairs at 5.67 Å that are parallel in this order have a mean cosine of +0.57, and the Cu–Cu pairs at 8.97 Å that are opposed in this order have a mean cosine of −0.89.", "In a classical Monte Carlo (UppASD) the cooled state orders at 1.2 K, against 3.4 K in mean field. Since that state isn't the collinear order that was calculated, neither of its temperatures is given as a value. In one direction the order has next to no stiffness, so the Monte Carlo's figure depends much on the shape of the sample that was simulated, and isn't given as a value.", "The remaining notes are on the crystal's structure and ground state.", "The crystal's relaxation began in space group P-3m1 with 15 atoms in the primitive cell, and didn't keep that symmetry."]}, "run_times": {"this_property": ["r²SCAN+U single point, 13 runs (spin-polarised): from 16 s (30 atoms, 24 k-points) to 45 s (60 atoms, 18 k-points) on 16 vCPUs (AMD EPYC), summing to 6.8 min.", "UppASD, classical Heisenberg Monte Carlo temperature scan with the model's ground state (2 spins and 10 couplings per cell, supercells of some thousands of spins): 67 s on 16 vCPUs (AMD EPYC).", "Together these used 2.1 vCPU-hours."]}}